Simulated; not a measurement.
{"formula": "La2Pd4AuSb3", "space_group": "P-4m2", "property": "Mössbauer parameters", "of": {"nucleus": "121Sb"}, "method": {"name": "r²SCAN", "program": "dft", "known_error": "In our tests its isomer shifts missed 16 measured ones by 0.5 mm/s on average, and its quadrupole couplings missed 83 measured ones of various elements, three of them Sb's, by 10% in the median."}, "notes": ["The parameters are for atoms at rest. Velocities are for the γ ray of 37.13 keV. The coupling is eQVzz, for the ground level's tabulated quadrupole moment Q of −543 mb (Stone, IAEA, INDC(NDS)-0833, 2021). A site's number counts its element's sites in the structure's order.", "The isomer shift is against InSb, from the density at the nucleus by a straight line that is fitted to the measured shifts of 16 sites. In our tests that line put InSb itself at +0.47 mm/s, and not at zero. How well it ranks similar crystals hasn't been tested.", "Spin–orbit coupling is left out, which can move the gradients at and beside Au and Sb. In our tests it moved some heavy elements' by next to nothing, and Bi's in Bi₂Se₃ by over half."], "values": {"sites": {"Sb1": {"isomer_shift_mm_per_s": 0.93, "quadrupole_coupling_mm_per_s": 4.48, "Vzz_1e21_V_per_m2": -10.2, "asymmetry": 0, "Vzz_axis": "along c"}, "Sb2": {"isomer_shift_mm_per_s": 1.92, "quadrupole_coupling_mm_per_s": 1.51, "Vzz_1e21_V_per_m2": -3.45, "asymmetry": 0.4, "Vzz_axis": "at right angles to c"}}, "mean_isomer_shift_mm_per_s": 1.59}, "structure": {"cell": {"a": 4.589, "c": 10.614}, "sites": [["La", "2g", 0, 0.5, 0.2473], ["Pd", "1a", 0, 0, 0], ["Pd", "1b", 0.5, 0.5, 0], ["Pd", "2g", 0, 0.5, 0.6277], ["Au", "1c", 0.5, 0.5, 0.5], ["Sb", "1d", 0, 0, 0.5], ["Sb", "2g", 0, 0.5, 0.8695]], "relaxed_in": "r²SCAN", "starting_structure": "a calculated one from the Alexandria database"}, "ground_state": {"method": "r²SCAN", "program": "dft", "energy_above_hull_meV_per_atom": 9, "magnetic_order": "none"}, "notes_on_the_results": {"notes": ["By Löwdin's projections, Sb1's valence shell holds 1.58 s and 3.63 p electrons, of which the p orbital along the axis of Vzz holds 1.24 electrons, and the two across it 1.19 each on average; Sb2's valence shell holds 1.52 s and 3.63 p electrons, of which the p orbital along the axis of Vzz holds 1.24 electrons, and the two across it 1.19 each on average. These counts move charge from anions to cations, so they compare only between sites with like neighbours, and to about 0.03 electron. In our tests an imbalance of under 0.2 electron followed the gradient poorly. In a few test crystals an s electron was worth about −19 mm/s of shift, and a p electron +1."]}, "run_times": {"this_property": ["r²SCAN single point with electric field gradients (10 atoms, 1,800 k-points): 35 s on 16 vCPUs (AMD EPYC).", "r²SCAN single point with electric field gradients (10 atoms, 784 k-points): 56 s on 4 vCPUs (AMD EPYC).", "r²SCAN single point (10 atoms, 384 k-points): 38 s on 4 vCPUs (AMD EPYC).", "Together these used 16 vCPU-minutes."]}}